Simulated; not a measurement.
{"formula": "Sn2Te5", "space_group": "C2/m", "property": "band gap", "method": {"name": "HSE06, without phonons or spin–orbit coupling, but for the values that name the coupling", "program": "dft"}, "notes": ["The change that spin–orbit coupling makes to the gap is from HSE06 made self-consistent with it.", "In our tests on 16 gaps under 4 eV, HSE06 with the coupling was 0.2 eV narrower than measured on average, and it can be 1 eV narrower in an ionic crystal.", "Coordinates of k are in the reciprocal axes of the conventional cell."], "values": {"band_gap_eV": 0.38, "gap_type": "indirect", "valence_top_at": "zone-boundary point k = (0, 0, 0.5)", "conduction_bottom_at": "zone-boundary point k = (1, 0, 0)", "least_direct_gap_eV": 0.8, "least_direct_gap_at": "zone-boundary point k = (0, 0, 0.5)", "band_gap_with_spin_orbit_eV": 0.31, "least_direct_gap_with_spin_orbit_eV": 0.78}, "structure": {"cell": {"a": 14.416, "b": 4.288, "c": 9.674, "beta": 124.95}, "sites": [["Sn", "4i", 0.3779, 0, 0.6387], ["Te", "2a", 0, 0, 0], ["Te", "4i", 0.1192, 0, 0.5708], ["Te", "4i", 0.3899, 0, 0.0873]], "relaxed_in": "r²SCAN+rVV10", "starting_structure": "a calculated one from the Alexandria database"}, "ground_state": {"method": "r²SCAN+rVV10", "program": "dft", "energy_above_hull_meV_per_atom": 74, "band_gap_eV": 0.17, "band_gap_with_spin_orbit_eV": 0.12, "magnetic_order": "none"}, "notes_on_the_results": {"on_the_method": {"known_error": "In our tests on 27 semiconductors to which it gave under 1 eV, HSE06 missed the measured gap by 0.2 eV on average."}}, "run_times": {"this_property": ["HSE06 single point with band energies, 3 runs (7 atoms): from 32 s (24 k-points, bands at 1 k-point) to 3.0 min (81 k-points, bands at 9 k-points) on 16 vCPUs (AMD EPYC), summing to 6.2 min.", "HSE06+SOC single point with band energies (7 atoms, 24 k-points, bands at 1 k-point): 4.2 min on 16 vCPUs (AMD EPYC).", "Together these used 2.8 vCPU-hours."]}}